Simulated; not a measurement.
{"formula": "KNa3H4", "space_group": "I4/mmm", "property": "relaxed structure and formation energy", "method": {"name": "r²SCAN", "program": "dft", "known_error": "On compounds other than oxides and halides in our tests, it missed measured formation enthalpies by 0.06 eV per atom and volumes by 1.6% on average. Its competing phases and elements may have used any of our builds. Put on one zero, their energies agreed within 0.13 meV per atom in nine of ten, but about one magnetic run in fifty ended in another state."}, "notes": ["A learned potential took the relaxation's first steps, and DFT finished it. No distortion of lower symmetry was looked for, except any that an order of spins or orbitals brings, so the crystal may be unstable against one.", "The hull is built from a list of measured and predicted phases of these elements, in the same method. Most of those were relaxed by a learned potential and then loosely by DFT, which in a few left the potential's cell as it was.", "The formation energy leaves out zero-point energy, which matters with so much hydrogen.", "A label such as Na1 counts that element's sites, in the structure's order.", "The formation energy is relative to bcc K, bcc Na and H₂ molecules.", "The gap in r²SCAN is typically 20 to 30% too narrow, by our tests."], "structure": {"cell": {"a": 5.105, "c": 9.947}, "sites": [["K", "2a", 0, 0, 0], ["Na", "2b", 0, 0, 0.5], ["Na", "4d", 0, 0.5, 0.25], ["H", "4c", 0, 0.5, 0], ["H", "4e", 0, 0, 0.2687]], "relaxed_in": "r²SCAN", "before_relaxation": {"source": "a calculated one from the Alexandria database", "space_group": "I4/mmm", "cell": {"a": 5.095, "c": 9.924}, "sites": [["K", "2a", 0, 0, 0], ["Na", "2b", 0, 0, 0.5], ["Na", "4d", 0, 0.5, 0.25], ["H", "4c", 0, 0.5, 0], ["H", "4e", 0, 0, 0.2684]]}}, "values": {"formation_energy_eV_per_atom": -0.247, "energy_above_hull_meV_per_atom": 42, "cohesive_energy_eV_per_atom": 1.93, "band_gap_eV": 3.53, "gap_is_direct": false, "least_direct_gap_eV": 3.97, "density_g_per_cm3": 1.44, "volume_Å3_per_atom": 16.2, "magnetic_order": "none", "dimensions_of_bonding": 3, "is_polar": false, "nearest_neighbours_Å": {"Na–H": 2.3, "K–H": 2.55}, "neighbours": {"K": "6 H (4 at 2.55 and 2 at 2.67 Å) [KH₆ octahedron]", "Na1": "6 H (2 at 2.30 and 4 at 2.55 Å) [NaH₆ octahedron, uneven bonds]", "Na2": "6 H (2 at 2.49 and 4 at 2.56 Å) [NaH₆ octahedron, angles 86 to 94°]", "H1": "4 Na (2 at 2.49 and 2 at 2.55 Å) and 2 K at 2.55 Å", "H2": "5 Na (1 at 2.30 and 4 at 2.56 Å) and 1 K at 2.67 Å"}, "shortest_distances_of_other_pairs_Å": {"K–Na": 3.56, "Na–Na": 3.56}, "lowest_mixture_of_other_formulas": [{"formula": "NaH", "space_group": "Fm-3m", "share_of_atoms": 0.75, "formation_energy_eV_per_atom": -0.288, "structure_is_from": "the Materials Project"}, {"formula": "KH", "space_group": "Fm-3m", "share_of_atoms": 0.25, "formation_energy_eV_per_atom": -0.292, "structure_is_from": "the Materials Project"}], "energy_above_that_mixture_meV_per_atom": 42}, "notes_on_the_results": {"notes": ["Through its 6 H, Na1 shares edges with 8 Na, and corners with 4 Na (Na–H–Na 180°). Through its 6 H, Na2 shares edges with 8 Na, and corners with 6 Na (Na–H–Na 172 to 180°). That count leaves out K.", "Another structure of this formula, one from the Materials Project in space group Pm-3m, lies 11 meV per atom above the crystal.", "No moments survive from a start with parallel spins.", "The band gap is indirect, from the zone-boundary point k = (0.5, 0, 0.5) to the zone-boundary point k = (0.5, 0.5, 0). The least direct gap lies at the zone-boundary point k = (0.5, 0.5, 0). Here k is in the reciprocal axes of the conventional cell."]}, "run_times": {"relaxation_and_ground_state": ["The learned potential PET-MAD, first guess at the structure, which DFT may not use (8 atoms): 13 s on 4 vCPUs (AMD EPYC).", "r²SCAN single point, 2 runs (8 atoms): 7 s (75 k-points, spin-polarised) and 9 s (288 k-points) on 4 vCPUs (Intel Xeon).", "r²SCAN relaxation (8 atoms, 75 k-points, 4 steps): 8 s on 4 vCPUs (Intel Xeon).", "r²SCAN single point with band energies, 2 runs (8 atoms, 75 k-points): 7 s (bands at 19 k-points) and 11 s (bands at 61 k-points) on 4 vCPUs (Intel Xeon).", "Together these used 3.7 vCPU-minutes."]}}